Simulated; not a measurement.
{"material": "Ruddlesden–Popper Sr₂TiO₄ with 1 La for Sr and 1 Al for Ti in 4 formula units, in the lowest arrangement found, stress-free", "wanted": "its permittivity, soft modes and gap, as a capacitor's dielectric", "series": ["Ruddlesden–Popper Sr₂TiO₄ with n times 1 La for Sr and 1 Al for Ti, in the lowest arrangement found, stress-free: the share changes", "Ruddlesden–Popper Sr₂TiO₄ with 1 La for Sr and 1 M for Ti in 4 formula units, in the lowest arrangement found, stress-free: M changes", "Ruddlesden–Popper Sr₂TiO₄ with 1 La for Sr in 4 formula units, made neutral, in the lowest arrangement found, stress-free: what makes it neutral changes"], "method": "Plane-wave PAW DFT in VASP 6.6.1 (a patched build, r10), at 0 K and without spin, in a neutral periodic cell, Sr₇LaTi₃AlO₁₆. It has a cutoff of 600 eV, mostly the GW potentials, a correction for Pulay stress, and 8 k-points, moved a quarter of a step off Γ. The learned potential PET-MAD relaxed all 3 distinct arrangements of the added and missing atoms. It then searched for distortions from 40 shaken starts, and PBEsol relaxed its lowest minimum. As the cell repeats, its added La and Al atoms form endless rows of sites under 4 Å apart. Each functional relaxed the atoms and the lattice itself, and went on downhill wherever a vibration at Γ was unstable, alone or with a strain, whose stiffness was taken from the learned potential. So only distortions with this cell's period were tried. Force constants are by central differences: along all 81 directions in PBEsol, and along the soft and polar ones (15 in r²SCAN+rVV10 and 13 in the LDA) in the others, with PBEsol's between the rest. Optical permittivities and Born charges are by perturbation theory, which VASP doesn't have for meta-GGAs. So each permittivity that is labelled r²SCAN+rVV10 has that functional's structure and forces, but PBEsol's optical part and Born charges on that structure. For fields of 1 MV/cm, the atoms are relaxed at fixed strain under the field's forces on their zero-field Born charges, with the symmetry that the field leaves. Gaps are on a finer mesh through Γ. A hybrid's is for the r²SCAN+rVV10 structure, as PBEsol's gap there plus the hybrid's change from it on a coarse mesh. The dielectric-dependent hybrid is PBE0 with its share of exact exchange set to 1 over PBEsol's mean optical permittivity there.", "definitions": "Permittivities are relative and at fixed strain, for one domain with classical ions at 0 K, and have no part from moving walls, hopping defects or carriers. a, b and c are the conventional axes of the ideal Ruddlesden–Popper structure, as this cell deforms them. Where it shears them, values along a, b and c are along the three perpendicular directions that lie nearest to them. A mean is a third of the trace. A numerical range is for every force constant being 0.1 eV/Å² stiffer or softer, and a permittivity is given as over a value where a direction that carries a dipole is too flat to resolve. The permittivity between two fields is the change in electric displacement over the change in field, each applied to the relaxed cell. An axis's soft mode is the lowest transverse vibration that gives at least a tenth of the ions' permittivity along it, or else the one that gives most. Where several give about a tenth, a slight change in the forces can change which that is. A negative frequency is an imaginary one. A polar distortion is one that allows a polarisation which the ions on their ideal sites wouldn't, and may be only a dopant's off-centring. Shifts are from the nearest ideal sites, less the anions' mean shift. Their polarisation has no part from the electrons, and includes that of the atoms that move around a dopant or vacancy, which isn't ferroelectricity. Space groups hold within 0.012 Å, and coordinations are Hoppe's effective ones. A cell's framework is the bonds of the cations on Ti's sites, up to 1.3 times each one's mean length. The cell counts as its phase while it keeps most of the ideal framework's bonds, gains few others, and keeps roughly its shape, so it may be tilted, distorted, or rebuilt around a dopant.", "known_errors": ["Against measurements, where the first method is judged by marks that were set beforehand. In these checks alone, a cell with any polar distortion counts as having a 1/ε of 0, since none of the measured crystals is ferroelectric.", "1/ε of titanates and KTaO₃ at room temperature, in r²SCAN+rVV10, PBEsol and the LDA: 5 values are off by a mean 46%, 61% and 32%, or with signs −43%, −61% and −12% (mark 20%). That misses. Scored again afterwards, with each polar cell's own permittivity: 5 values are off by a mean 36%, 42% and 32%, or with signs −33%, −41% and −12%.", "1/ε of rutile, titanates and BaZrO₃ under 50 K, in r²SCAN+rVV10, PBEsol and the LDA: 6 values are off by a mean 32%, 49% and 31%, or with signs −27%, −49% and −2.7% (mark 20%). That misses.", "1/ε between undoped oxides or their axes, in r²SCAN+rVV10, PBEsol and the LDA: 20 changes are off by 23%, 24% and 26% of their mean size (mark 50%); the sign is right in 20, 20 and 20 of 20 (mark 80%). That passes. Scored again afterwards, with each polar cell's own permittivity: 20 changes are off by 24%, 26% and 26% of their mean size; the sign is right in 20, 19 and 20 of 20.", "1/ε with doping or alloying, in rutile, perovskites and MgO, where Al in rutile has only a sign, in r²SCAN+rVV10, PBEsol and the LDA: 7 changes are off by 132%, 122% and 136% of their mean size (mark 50%); the sign is right in 8, 5 and 7 of 10 (mark 80%). That misses. Scored again afterwards, with each polar cell's own permittivity: 7 changes are off by 62%, 72% and 63% of their mean size; the sign is right in 8, 6 and 7 of 10.", "Whether a crystal, alloy or strained film is ferroelectric when cold, in r²SCAN+rVV10, PBEsol and the LDA: it's right in 17, 15 and 17 of 19 (mark 80%). That passes.", "SrTiO₃'s permittivity between ±1 MV/cm at room temperature, from a fit that is probably extrapolated, and which of two directions in rutile a field lowers more, in r²SCAN+rVV10, PBEsol and the LDA: 1 value is off by 39%, 54% and 17%, or with signs 39%, 54% and 17% (mark 30%); the sign is right in 1, 1 and 1 of 1 (mark 100%). That misses.", "Undoped oxides' soft modes at room temperature, in r²SCAN+rVV10, PBEsol and the LDA: 11 values are off by a mean 17%, 27% and 15%, or with signs −14%, −27% and −9% (mark 15%). That misses.", "Undoped oxides' lattice constants at room temperature, in r²SCAN+rVV10, PBEsol and the LDA: 12 values are off by a mean 0.2%, 0.3% and 1.2%, or with signs −0.2%, −0.3% and −1.2% (mark 0.5%). That passes.", "Undoped oxides' optical permittivity, which for the first method is PBEsol's on its structure, in r²SCAN+rVV10, PBEsol and the LDA: 7 values are off by a mean 15%, 16% and 15%, or with signs 15%, 16% and 15% (mark 10%). That misses.", "Undoped oxides' gaps, mostly optical ones, in HSE06, the dielectric-dependent hybrid, r²SCAN+rVV10, PBEsol and the LDA: 18 values are off by a mean 8%, 6%, 29%, 42% and 40%, or with signs −2.6%, 3.0%, −29%, −42% and −40% (mark 10%); 11 changes are off by 38%, 20%, 38%, 48% and 43% of their mean size (mark 50%); the sign is right in 10, 11, 10, 9 and 10 of 11 (mark 80%). That passes.", "A ferroelectric cell's permittivity is that of one frozen domain. So a dopant or strain that makes it more polar can lower it here, and yet raise it at room temperature, by bringing the Curie point nearer. No such permittivity has a check against measurements.", "A finer k-mesh moved a soft mode's force constant by up to 0.1 eV/Å² in rutile, anatase and SrTiO₃, which is about 3% of a permittivity of 100, and 30% of one of 1,000. Equivalent axes can differ by as much. Four cases were repeated whole on finer meshes, which moved their gaps by under 1%.", "In the first 63 repeats in Quantum ESPRESSO, with other potentials, PBEsol's 1/ε differed by a median 3%. Soft crystals differed more: KTaO₃'s permittivity was about 330 here and 2,500 there, and BaO's 109 and 75.", "A doped cell is one arrangement, and not an average over them. So the arrangement, and the cell's shape, can decide the sign of a change, and of a trend with the share.", "The learned potential slightly favours polar forms. Of the first 135 cells that were searched again from another seed, two ended lower, by 1 and 4 meV per formula unit. "], "doubts": ["Some of these results are doubtful; see the notes after them."], "static_permittivity_along_a_b_c": {"r²SCAN+rVV10": [44.4, 44.4, 19.6], "LDA": [49.4, 49.4, 19.2]}, "mean_static_permittivity": {"r²SCAN+rVV10": 36.1, "LDA": 39.3}, "principal_static_permittivities": {"r²SCAN+rVV10": [19.6, 43.9, 44.9], "LDA": [19.2, 48.5, 50.3]}, "optical_permittivity_along_a_b_c": {"LDA": [4.9, 4.9, 4.72]}, "soft_mode_along_a_b_c_per_cm": {"r²SCAN+rVV10": [169, 169, 229], "LDA": [52, 52, 233]}, "its_share_of_the_ions'_permittivity": {"r²SCAN+rVV10": [0.2, 0.2, 0.35], "LDA": [0.11, 0.11, 0.35]}, "gap_eV": {"r²SCAN+rVV10": 2.28, "LDA": 1.85, "HSE06": 3.39, "dielectric-dependent hybrid": 3.74}, "dielectric-dependent_hybrid's_share_of_exact_exchange": 0.207, "space_group": {"r²SCAN+rVV10": "Pmm2, barely polar", "PBEsol": "Pmm2, barely polar", "LDA": "Pmm2, whose arrangement is itself polar"}, "a_b_c_A": {"r²SCAN+rVV10": [3.842, 3.842, 12.55], "LDA": [3.803, 3.803, 12.375]}, "angles_deg": {"r²SCAN+rVV10": [90.0, 90.0, 90.1], "LDA": [90.0, 90.0, 90.1]}, "volume_per_formula_unit_A3": {"r²SCAN+rVV10": 92.63, "LDA": 89.47}, "mean_polar_shift_of_Ti_along_a_b_c_A": {"r²SCAN+rVV10": [0.0, 0.0, 0.007], "LDA": [0.0, 0.0, 0.008]}, "polarisation_of_the_ions'_shifts_by_formal_charges_uC_per_cm2": {"r²SCAN+rVV10": 0.9, "LDA": 1.0}, "mean_angle_at_the_anions_that_join_octahedra_deg": {"r²SCAN+rVV10": 177.0, "LDA": 177.0}, "what_explains_them_in_r²SCAN+rVV10": {"by_element": {"Sr": {"mean_bond_A": 2.65, "shortest_bond_A": 2.425, "coordination": 8.7, "largest_shift_A": 0.09}, "La": {"mean_bond_A": 2.595, "shortest_bond_A": 2.403, "coordination": 8.5, "largest_shift_A": 0.02}, "Ti": {"mean_bond_A": 1.945, "shortest_bond_A": 1.914, "coordination": 5.8, "largest_shift_A": 0.05}, "Al": {"mean_bond_A": 1.921, "shortest_bond_A": 1.904, "coordination": 5.9, "largest_shift_A": 0.03}, "O": {"largest_shift_A": 0.16}}, "framework's_bonds": {"ideal": 24, "lost": 0, "new": 0}, "valence_edge": {"over_the_mean_potential_at_the_oxygen_cores_eV": 121.86, "elements'_shares": {"O": 0.95}}, "conduction_edge": {"over_the_mean_potential_at_the_oxygen_cores_eV": 124.14, "elements'_shares": {"Ti": 0.95}}}, "changes": {"from": "Ruddlesden–Popper Sr₂TiO₄, stress-free", "1000 over the mean static permittivity": {"r²SCAN+rVV10": 8.9, "LDA": 5.9, "methods_agree_on_the_sign": "yes"}, "the permittivity between fields of ±1 MV/cm along the most polarisable axis": {"r²SCAN+rVV10": -23.6, "LDA": -18.1, "methods_agree_on_the_sign": "yes"}, "the gap, in eV": {"r²SCAN+rVV10": -0.15, "LDA": -0.14, "HSE06": -0.16, "dielectric-dependent hybrid": -0.08, "methods_agree_on_the_sign": "yes"}}, "r²SCAN+rVV10_structure": {"cell_A": [[3.839, 3.839, 0.0], [3.845, -3.845, 0.0], [0.0, 0.0, -12.55]], "fractional_positions": {"Sr": "0.0000 0.5000 0.1461; 0.0000 0.5000 0.8544; 0.5000 0.0000 0.1498; 0.5000 0.0000 0.8525; 0.0000 0.0000 0.3563; 0.5000 0.5000 0.6430; 0.5000 0.5000 0.3574", "La": "0.0000 0.0000 0.6411", "Ti": "0.0000 0.5000 0.4965; 0.0000 0.0000 0.0035; 0.5000 0.5000 0.9988", "Al": "0.5000 0.0000 0.4979", "O": "0.0000 0.5000 0.6612; 0.0000 0.5000 0.3415; 0.2495 0.2449 0.5029; 0.0000 0.0000 0.1573; 0.0000 0.0000 0.8326; 0.5000 0.0000 0.6580; 0.5000 0.0000 0.3442; 0.2488 0.2491 0.9990; 0.2495 0.7551 0.5029; 0.2488 0.7509 0.9990; 0.7505 0.2449 0.5029; 0.7505 0.7551 0.5029; 0.5000 0.5000 0.1579; 0.5000 0.5000 0.8425; 0.7512 0.7509 0.9990; 0.7512 0.2491 0.9990"}}, "notes_on_the_results": {"doubts": ["In PBEsol a vibration that carries a dipole is so soft that the static permittivity along b (the most polarisable axis in PBEsol) is uncertain by more than 20%."]}, "run_times": ["a search with the learned potential PET-MAD (28 atoms): 99 s on 16 vCPUs (AMD EPYC).", "PBEsol relaxation in VASP, 2 runs (28 atoms): 159 to 924 s each on 16 vCPUs (AMD EPYC, Intel Xeon).", "PBEsol forces on displaced atoms in VASP, 3 runs (28 atoms): 1,228 to 1,845 s each on 16 vCPUs (AMD EPYC, Intel Xeon).", "r²SCAN+rVV10 relaxation in VASP (28 atoms): 1,325 s on 16 vCPUs (Intel Xeon).", "PBEsol permittivity and Born charges by perturbation theory in VASP, 2 runs (28 atoms): 1,118 to 1,138 s each on 16 vCPUs (AMD EPYC).", "r²SCAN+rVV10 forces on displaced atoms in VASP, 5 runs (28 atoms): 708 to 1,247 s each on 16 vCPUs (AMD EPYC, Intel Xeon).", "r²SCAN+rVV10 relaxation under constant forces in VASP (28 atoms): 984 s on 16 vCPUs (AMD EPYC).", "r²SCAN+rVV10 levels on a fine mesh in VASP (28 atoms): 339 s on 16 vCPUs (Intel Xeon).", "PBEsol relaxation under constant forces in VASP (28 atoms): 496 s on 16 vCPUs (AMD EPYC).", "PBEsol levels on a fine mesh in VASP, 2 runs (28 atoms): 267 to 297 s each on 16 vCPUs (AMD EPYC).", "LDA relaxation in VASP (28 atoms): 337 s on 16 vCPUs (AMD EPYC).", "LDA forces on displaced atoms in VASP (28 atoms): 724 s on 16 vCPUs (AMD EPYC).", "LDA permittivity and Born charges by perturbation theory in VASP (28 atoms): 2,485 s on 16 vCPUs (Intel Xeon).", "LDA relaxation under constant forces in VASP (28 atoms): 282 s on 16 vCPUs (AMD EPYC).", "LDA levels on a fine mesh in VASP (28 atoms): 301 s on 16 vCPUs (Intel Xeon).", "HSE06 single point in VASP (28 atoms): 873 s on 32 vCPUs (AMD EPYC).", "dielectric-dependent hybrid single point in VASP (28 atoms): 1,157 s on 32 vCPUs (AMD EPYC)."]}